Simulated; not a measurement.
{"formula": "Ca2NiPt4Ga3", "space_group": "P-4m2", "property": "magnetic ground state among collinear orders", "method": {"name": "r²SCAN", "program": "dft", "known_error": "On metals of V to Ni other than oxides and halides in our tests, it told rightly whether a magnet has a net moment or is an antiferromagnet in 82 of 96, made strong magnets' net moments 14% too large on average, and gave moments to 13 of 22 that have no magnetic order. Its competing phases and elements may have used any of our builds. Put on one zero, their energies agreed within 0.13 meV per atom in nine of ten, but about one magnetic run in fifty ended in another state."}, "notes": ["The moments are spins alone, and a site's is that within a sphere whose radius is about 0.4 of its atom's shortest bond.", "The polarisation is averaged over about 0.1 eV.", "Moments that are too large can reverse the polarisation's sign, as they do in iron.", "The values leave out spin–orbit coupling.", "In our tests r²SCAN made most magnetic metals' net moments too large, a few by over half. A weak moment can be several times too large, and even a large one may not be real."], "caution": "Some of these results are doubtful; see the notes after them.", "values": {"magnetic_order": "ferromagnetic", "kind_of_order_is_decided_in_this_method": false, "net_moment_μB_per_formula_unit": 0.2, "magnetisation_T": 0.013, "site_moments_μB": {"Ni": 0.18}, "spin_polarisation_at_fermi_level_percent": 0, "list_of_orders": [{"order": "parallel spins (0.3 μB on Ni)", "energy_meV_per_magnetic_atom": 0}, {"order": "no moments", "energy_meV_per_magnetic_atom": 0.5}]}, "structure": {"cell": {"a": 4.088, "c": 10.789}, "sites": [["Ca", "2g", 0, 0.5, 0.2409], ["Ni", "1a", 0, 0, 0], ["Pt", "1c", 0.5, 0.5, 0.5], ["Pt", "1d", 0, 0, 0.5], ["Pt", "2g", 0, 0.5, 0.8626], ["Ga", "1b", 0.5, 0.5, 0], ["Ga", "2g", 0, 0.5, 0.6361]], "relaxed_in": "r²SCAN", "starting_structure": "a calculated one from the Alexandria database"}, "ground_state": {"method": "r²SCAN", "program": "dft", "energy_above_hull_meV_per_atom": 54}, "notes_on_the_results": {"notes": ["By their coarse meshes of k-points, the list's energies can be several meV off.", "The magnetic order is undecided, since the lowest states are too close to rank with confidence. The values are for one of them. DFT often gives a metal weak moments that the real one lacks, so this one's may not be real.", "This is the lowest state found from seven collinear starts. The list's distances and energies, per Ni, are from rougher runs with fewer k-points, on the structure relaxed from parallel spins. With the full k-points, and relaxed only where that promised a gain, the best other state lies 0.3 meV per Ni higher."]}}